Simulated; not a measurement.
{"formula": "NiZnSn", "space_group": "F-43m", "property": "orbital make-up of the electronic states", "method": {"name": "r²SCAN, with Löwdin's projections of the states", "program": "our DFT code", "known_error": "In our tests on 61 crystals, our DFT code and VASP agreed within 0.05 eV on a centre and 1 point on a share nine times in ten, but another choice of orbitals often changes a share by 10 to 60% of itself, and typically moves a centre by 0.1 eV, or by 0.3 for an early metal's d and 0.7 for a metal's p."}, "notes": ["Our DFT code projects the states on free atoms' orbitals, made orthogonal by Löwdin's method, and our own script averages over energy, so counts and shares are approximate.", "A shell's centre is the mean energy of the middle 80% of its filled states, over all its element's atoms, and its marks are the means around their 10% and 90% points. Its count includes its share of the bonds, so a formally empty shell has one too.", "In our tests against measurement (in arXiv:1505.05245 and arXiv:2007.11150), r²SCAN put the d states of Zn and Cd 1.6 to 3.2 eV too high.", "Energies are from the Fermi level, and states are counted down to −12 eV, or −17 for Zn 3d, Sn 5s and Sn 5p. A shell may have gaps between its marks, so its centre is a mean and needn't be a level. Weight in a distant band can pull a mark far out, and the centre too.", "Densities of states are of both spins, and are converged to about 5%, except beside narrow peaks and in dips. Those at the Fermi level are averaged over about 0.1 eV, so beside a steep edge they take in its tail.", "The rest of the states lies in shells that aren't named, such as most elements' outer s, or in no orbital, as between the atoms. Most metals' empty p shells aren't projected on, so their neighbours' counts and shares take in part of that weight.", "These states are calculated without spin–orbit coupling, which would split Sn 5p."], "values": {"filled_shells": {"Ni 3d": {"electrons_per_atom": 9.0, "centre_eV": -1.93, "lower_mark_eV": -3.2, "upper_mark_eV": -1.0}, "Zn 3d": {"electrons_per_atom": 10.0, "centre_eV": -7.33, "lower_mark_eV": -7.5, "upper_mark_eV": -7.0}, "Sn 5s": {"electrons_per_atom": 1.6, "centre_eV": -7.66, "lower_mark_eV": -9.8, "upper_mark_eV": -3.3}, "Sn 5p": {"electrons_per_atom": 3.2, "centre_eV": -3.27, "lower_mark_eV": -6.7, "upper_mark_eV": -0.6}}, "states_at_the_fermi_level_per_eV_per_atom": 0.41, "mean_states_per_eV_per_atom_in_ranges_from_the_fermi_level": {"−1.5 to 0 eV": 0.63, "−0.3 to 0 eV": 0.45, "0 to 0.3 eV": 0.39, "0 to 1.5 eV": 0.31}, "shares_at_the_fermi_level_percent": {"Sn 5p": 40, "Ni 3d": 35, "Sn 5s": 4, "Zn 3d": 1, "the rest": 19}, "states_at_the_fermi_level_per_eV_per_atom_of_its_element": {"Ni 3d": 0.44, "Zn 3d": 0.013, "Sn 5s": 0.055, "Sn 5p": 0.5}}, "structure": {"cell": {"a": 5.88}, "sites": [["Ni", "4a", 0, 0, 0], ["Zn", "4c", 0.25, 0.25, 0.25], ["Sn", "4d", 0.75, 0.75, 0.75]], "relaxed_in": "r²SCAN", "starting_structure": "a calculated one from the Open Quantum Materials Database"}, "ground_state": {"method": "r²SCAN", "program": "our DFT code", "energy_above_hull_meV_per_atom": 36, "magnetic_order": "none"}, "notes_on_the_results": {"notes": ["Within 1.5 eV of the Fermi level the density of states, per eV and atom and averaged over about 0.1 eV, is highest (1.25) at the lower end of that range. Within 1.5 eV of the Fermi level it is lowest (0.25) at +1.25 eV."]}, "run_times": {"this_property": ["Our DFT code, r²SCAN single point with density of states (3 atoms, 11×11×11 k-mesh, 19×19×19 k-mesh for the density of states): 19 s on 4 vCPUs (AMD EPYC)."]}}